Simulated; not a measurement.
{"material": "BaCu6As2", "space_group": "P4/mmm (123)", "method": "Plane-wave PAW DFT in our DFT code, on a perfect, fully ordered crystal, which may really be disordered, or stable only at another pressure or temperature. The main method, r²SCAN, relaxed it at 0 K within its space group, and searched its primitive cell for a lower electronic or magnetic state. Its Fermi surface is in r²SCAN, PBEsol, LAK (the meta-GGA of Lebeda, Aschebrock and Kümmel), HSE06 and r²SCAN with spin–orbit coupling, all from that structure and any moments, with no further search. Spin–orbit coupling is left out unless it's named. The interpolated bands were cut into sheets at a row of energies, for a thermal mean at 295 K, and Chambers's formula was summed over the electrons' semiclassical orbits on them, without magnetic breakdown. Except in any section on phonons, the scattering isn't calculated. Every state is assumed to have either the same mean free path λ or the same relaxation time, whose size then cancels from the weak-field Hall coefficient.", "definitions": "The Hall tensor R is that of E = (R B) × J, and is negative for electrons. Its mean is a third of its trace. The Hall density is 1/|eR|, from that mean, and counts the carriers only for a single round pocket. ρλ is the resistivity times an equal path, and its mean is that of the mean conductivity. The Hall mobility is the size of the mean R over the mean resistivity, so in an anisotropic metal it mixes directions. It's left out where the anisotropy is extreme, or puts it above the mobility for every choice of axes. The ballistic conductance is per area of the named plane. x lies along a, y in the plane of a and b, and z at right angles to both.", "tests": "Our tests, as shares of a Hall tensor's largest component (or of 0.5e-10 m³/C, if that is more), for assumed scattering: in the main method, finer meshes and sheets moved about 4,000 metals' tensors at 0 K by a median 0.3%, about one in 100 by over 10%, and the worst by 56%. Our own sum over the triangles stands in for the orbits where the usual sheets failed, where ρλ differs over tenfold between directions, or where the tensors at 0 and 295 K lie very far apart. In PBEsol, VASP with BoltzTraP2 repeated 131 cells of up to 8 atoms within a median 2.5% for equal paths and 5% for equal times, though a tenth were over about 20% off, and the worst 73%. The finer settings moved the mean transverse magnetoresistance at 100 T nm by a median 0.3% of itself and up to 20%, where it's over 0.001%. HSE06's k-mesh is twice as coarse as the others', and neither it nor the phonons' meshes were tested.", "lab_check": "Our Hall coefficients missed their lab check, which was fixed beforehand for equal paths. In 15 nonmagnetic compounds at room temperature, two of them silicides and none an aluminide, the main method's differed from the measured ones by a median 59%, with one sign wrong, and 5 of 14 elements' signs were wrong too. For equal times the compounds' differed by 57%, with no sign wrong. With the phonons' own scattering they differed by 39%, with no sign wrong, in the 14 that gave a value. Most of the measurements are of films or were read off figures, and three doubtful ones were left out. Other studies of three of our worst misses, which we looked for only afterwards, differ from those used by up to tenfold and lie nearer to ours, so these figures may overstate our errors up to twofold.", "with_the_phonons'_scattering": "Its phonons weren't calculated, so its stability is unchecked too.", "Hall_coefficient_at_295_K_for_assumed_scattering_1e-10_m3_C": {"r²SCAN": {"equal_mean_free_paths": {"field along a": 5.95, "field along c": -1.91, "mean": 3.33}, "equal_relaxation_times": {"field along a": 5.14, "field along c": -4.67, "mean": 1.87}}, "PBEsol": {"equal_mean_free_paths": {"field along a": 4.98, "field along c": -1.64, "mean": 2.77}, "equal_relaxation_times": {"field along a": 5.47, "field along c": -3.88, "mean": 2.36}}, "LAK": {"equal_mean_free_paths": {"field along a": 6.24, "field along c": -2.28, "mean": 3.4}, "equal_relaxation_times": {"field along a": 5.02, "field along c": -5.0, "mean": 1.68}}, "HSE06": {"equal_mean_free_paths": {"field along a": 6.14, "field along c": -3.51, "mean": 2.92}, "equal_relaxation_times": {"field along a": 5.23, "field along c": -5.36, "mean": 1.7}}, "r²SCAN with spin–orbit coupling": {"equal_mean_free_paths": {"field along a": 5.52, "field along c": -2.34, "mean": 2.9}, "equal_relaxation_times": {"field along a": 5.14, "field along c": -4.88, "mean": 1.8}}}, "its_mean_for_equal_paths": {"sign": "All 5 methods with a value have it positive, though they share that assumption.", "range_across_methods_1e-10_m3_C": 0.63, "as_percent_of_their_mean_size": 21.0}, "from_that_mean": {"r²SCAN": {"sign": "as of holes", "Hall_density_1e22_per_cm3": 1.88, "Hall_density_per_atom": 0.317, "Hall_mobility_for_each_nm_of_path_cm2_V_s": 1.93}, "PBEsol": {"sign": "as of holes", "Hall_density_1e22_per_cm3": 2.25, "Hall_density_per_atom": 0.381, "Hall_mobility_for_each_nm_of_path_cm2_V_s": 1.75}, "LAK": {"sign": "as of holes", "Hall_density_1e22_per_cm3": 1.84, "Hall_density_per_atom": 0.311, "Hall_mobility_for_each_nm_of_path_cm2_V_s": 1.87}, "HSE06": {"sign": "as of holes", "Hall_density_1e22_per_cm3": 2.13, "Hall_density_per_atom": 0.361, "Hall_mobility_for_each_nm_of_path_cm2_V_s": 1.35}, "r²SCAN with spin–orbit coupling": {"sign": "as of holes", "Hall_density_1e22_per_cm3": 2.15, "Hall_density_per_atom": 0.364, "Hall_mobility_for_each_nm_of_path_cm2_V_s": 1.67}}, "by_band_in_r²SCAN_for_equal_paths": {"about": "The bands near the Fermi level, upwards in energy, but for those with next to no part. Two that a screw axis sticks together on a face of the zone count as one.", "bands": [{"percent_of_the_conductivity": 0.7, "part_of_the_mean_Hall_coefficient_1e-10_m3_C": 0.226}, {"percent_of_the_conductivity": 8.5, "part_of_the_mean_Hall_coefficient_1e-10_m3_C": 1.97}, {"percent_of_the_conductivity": 48.9, "part_of_the_mean_Hall_coefficient_1e-10_m3_C": 2.76}, {"percent_of_the_conductivity": 21.0, "part_of_the_mean_Hall_coefficient_1e-10_m3_C": -0.564}, {"percent_of_the_conductivity": 13.1, "part_of_the_mean_Hall_coefficient_1e-10_m3_C": -0.53}, {"percent_of_the_conductivity": 7.8, "part_of_the_mean_Hall_coefficient_1e-10_m3_C": -0.544}]}, "magnetoresistance": {"about": "The rise of the resistivity in a field, in % and to no finer than 0.001, for equal paths. It depends only on the field times the path. A mean is over fields and currents along x, y and z. These values have no lab check.", "transverse_mean": {"r²SCAN": {"100 T nm": 1.4, "1000 T nm": 32.0}, "PBEsol": {"100 T nm": 1.5, "1000 T nm": 36.0}, "LAK": {"100 T nm": 1.2, "1000 T nm": 29.0}, "HSE06": {"100 T nm": 0.56, "1000 T nm": 23.0}, "r²SCAN with spin–orbit coupling": {"100 T nm": 1.2, "1000 T nm": 31.0}}, "longitudinal_mean": {"r²SCAN": {"100 T nm": 0.55, "1000 T nm": 7.5}, "PBEsol": {"100 T nm": 0.61, "1000 T nm": 9.4}, "LAK": {"100 T nm": 0.47, "1000 T nm": 6.2}, "HSE06": {"100 T nm": 0.095, "1000 T nm": 2.4}, "r²SCAN with spin–orbit coupling": {"100 T nm": 0.45, "1000 T nm": 7.6}}, "in_r²SCAN_at_100_T_nm": {"field along x": {"current along x": 0.35, "current along y": 1.0, "current along z": 1.8}, "field along y": {"current along x": 1.0, "current along y": 0.35, "current along z": 1.8}, "field along z": {"current along x": 1.4, "current along y": 1.4, "current along z": 0.94}}}, "Fermi_surface": {"r²SCAN": {"rho_lambda_1e-16_ohm_m2": {"along a": 14.9, "along c": 24.7, "mean": 17.2}, "mean_speed_1e5_m_s": 6.91, "ballistic_conductance_1e15_S_m2": {"(001)": 0.318, "(100)": 0.434, "(110)": 0.485, "(101)": 0.445, "(111)": 0.482}}, "PBEsol": {"rho_lambda_1e-16_ohm_m2": {"along a": 13.4, "along c": 24.8, "mean": 15.9}, "mean_speed_1e5_m_s": 6.54, "ballistic_conductance_1e15_S_m2": {"(001)": 0.326, "(100)": 0.477, "(110)": 0.539, "(101)": 0.481, "(111)": 0.53}}, "LAK": {"rho_lambda_1e-16_ohm_m2": {"along a": 16.0, "along c": 24.8, "mean": 18.1}, "mean_speed_1e5_m_s": 7.1, "ballistic_conductance_1e15_S_m2": {"(001)": 0.312, "(100)": 0.407, "(110)": 0.454, "(101)": 0.421, "(111)": 0.454}}, "HSE06": {"rho_lambda_1e-16_ohm_m2": {"along a": 19.9, "along c": 25.9, "mean": 21.6}, "mean_speed_1e5_m_s": 9.32, "ballistic_conductance_1e15_S_m2": {"(001)": 0.286, "(100)": 0.331, "(110)": 0.366, "(101)": 0.352, "(111)": 0.372}}, "r²SCAN with spin–orbit coupling": {"rho_lambda_1e-16_ohm_m2": {"along a": 15.0, "along c": 25.1, "mean": 17.4}, "mean_speed_1e5_m_s": 6.86, "ballistic_conductance_1e15_S_m2": {"(001)": 0.313, "(100)": 0.432, "(110)": 0.48, "(101)": 0.441, "(111)": 0.478}}}, "at_0_K": {"Hall_coefficient_1e-10_m3_C": {"r²SCAN": {"equal_mean_free_paths": {"field along a": 6.82, "field along c": -0.925, "mean": 4.24}, "equal_relaxation_times": {"field along a": 5.03, "field along c": -4.71, "mean": 1.78}}}, "largest_change_of_a_component_with_finer_meshes_and_sheets_in_r²SCAN": {"equal_mean_free_paths": {"1e-10_m3_C": 0.034, "percent_of_the_largest_component": 0.5}, "equal_relaxation_times": {"1e-10_m3_C": 0.011, "percent_of_the_largest_component": 0.2}}}, "copper_calculated_likewise": {"Hall_coefficient_at_295_K_1e-10_m3_C": {"with_the_phonons'_scattering": {"r²SCAN": -0.399, "PBEsol": -0.389, "RPBE": -0.477}, "equal_mean_free_paths": {"r²SCAN": -0.357, "PBEsol": -0.358, "LAK": -0.35, "HSE06": -0.375}, "equal_relaxation_times": {"r²SCAN": -0.452, "PBEsol": -0.453, "LAK": -0.444, "HSE06": -0.472}}, "transverse_magnetoresistance_at_100_T_nm_percent": {"r²SCAN": 0.027, "PBEsol": 0.027, "LAK": 0.027, "HSE06": 0.028}}, "structure_in_r²SCAN": {"conventional_cell": {"lengths_A": [4.1555, 4.1555, 8.8094], "angles_deg": [90.0, 90.0, 90.0]}, "primitive_vectors_A": [[4.1555, 0.0, 0.0], [0.0, 4.1555, 0.0], [0.0, 0.0, 8.8094]], "fractional_sites": [["Ba", 0.0, 0.0, 0.0], ["Cu", 0.0, 0.0, 0.5], ["Cu", 0.5, 0.5, 0.5], ["Cu", 0.0, 0.5, 0.343], ["Cu", 0.5, 0.0, 0.343], ["Cu", 0.0, 0.5, 0.657], ["Cu", 0.5, 0.0, 0.657], ["As", 0.5, 0.5, 0.2033], ["As", 0.5, 0.5, 0.7967]]}, "run_times": ["r²SCAN relaxation of the crystal, with a search for lower electronic states, in our DFT code (9 atoms): 103 s on 32 vCPUs (Intel Xeon).", "r²SCAN Fermi sheets at 295 K, with their orbits in a magnetic field, in our DFT code (9 atoms): 229 s on 16 vCPUs (Intel Xeon).", "r²SCAN Fermi sheets at 0 K, with their orbits in a magnetic field, in our DFT code, 2 runs (9 atoms): 33 to 39 s each on 16 vCPUs (AMD EPYC, Intel Xeon).", "PBEsol Fermi sheets at 295 K, with their orbits in a magnetic field, in our DFT code (9 atoms): 199 s on 16 vCPUs (Intel Xeon).", "LAK Fermi sheets at 295 K, with their orbits in a magnetic field, in our DFT code (9 atoms): 127 s on 16 vCPUs (AMD EPYC).", "HSE06 Fermi sheets at 295 K, with their orbits in a magnetic field, in our DFT code (9 atoms): 135 s on 16 vCPUs (Intel Xeon).", "r²SCAN with spin–orbit coupling Fermi sheets at 295 K, with their orbits in a magnetic field, in our DFT code (9 atoms): 365 s on 16 vCPUs (Intel Xeon)."]}